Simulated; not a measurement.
{"material": "amorphous Ge₄₃As₉Te₂₅Se₂₃", "nominal_atomic_percent": {"As": 9.0, "Ge": 43.0, "Se": 23.0, "Te": 25.0}, "how_its_cells_were_made": "A learned potential (a NEP) cooled 6 melts of about 100 atoms (starting temperature 1200 K) at 0.7 K/ps, under 0.3 GPa, and another, PET-MAD, annealed them. VASP, in r²SCAN+rVV10 without spin, then relaxed each glass's atoms and volume at 0 K. The melts were cooled under a load, which was chosen to bring six trial glasses near their measured densities. So fast a quench leaves more disorder than a real glass has, and the composition may really crystallise or unmix.", "cell": "Number 2 of 6. One cell's values scatter about the glass's.", "atoms_in_the_cell": {"As": 10, "Ge": 43, "Se": 23, "Te": 25}, "structure": {"method": "A learned potential's quench, last relaxed in r²SCAN+rVV10 by our DFT code.", "cubic_cell_side_angstrom": 14.284, "positions_angstrom": {"As": [[0.05, 1.61, 8.15], [5.82, 13.34, 8.96], [3.96, 0.14, 3.33], [11.51, 5.49, 9.06], [8.35, 5.66, 2.82], [14.12, 14.08, 13.75], [10.32, 7.52, 8.34], [5.16, 8.37, 1.85], [6.71, 7.98, 5.64], [7.81, 6.83, 13.7]], "Ge": [[4.13, 13.19, 10.78], [1.82, 13.22, 2.89], [7.16, 7.89, 3.21], [3.88, 11.83, 13.92], [0.35, 14.05, 11.3], [0.59, 6.3, 6.34], [1.64, 12.53, 0.52], [13.71, 7.35, 9.15], [8.04, 13.25, 6.85], [12.73, 7.81, 3.61], [9.53, 3.88, 8.6], [13.6, 10.35, 6.12], [0.19, 13.44, 7.51], [9.16, 8.01, 10.47], [1.43, 5.53, 10.21], [11.6, 12.84, 9.4], [6.4, 4.24, 3.11], [0.8, 2.28, 2.26], [9.23, 14.08, 0.45], [8.26, 10.31, 9.76], [12.68, 5.19, 6.9], [10.96, 3.59, 0.63], [2.92, 5.99, 12.21], [6.24, 4.3, 7.06], [7.85, 12.79, 10.34], [5.46, 6.7, 0.04], [8.22, 0.98, 2.57], [7.78, 11.34, 3.84], [10.76, 9.16, 14.17], [5.78, 10.5, 0.72], [9.47, 4.09, 4.59], [2.32, 12.58, 6.48], [14.2, 4.53, 0.17], [12.24, 12.44, 13.53], [5.64, 5.03, 10.42], [4.2, 5.73, 7.02], [5.37, 11.13, 7.93], [7.74, 12.95, 12.9], [6.83, 10.41, 5.96], [8.62, 4.72, 0.42], [12.91, 5.22, 12.14], [7.71, 6.13, 11.34], [4.08, 4.68, 0.88]], "Se": [[12.15, 10.02, 4.16], [0.72, 7.3, 4.13], [6.18, 12.25, 2.32], [4.26, 6.59, 9.23], [4.41, 4.02, 12.2], [7.47, 10.57, 13.28], [10.74, 12.23, 11.7], [10.89, 7.83, 12.06], [6.07, 9.44, 9.42], [10.31, 2.43, 2.8], [5.9, 3.04, 9.05], [12.64, 12.71, 6.25], [1.31, 2.47, 14.23], [8.09, 5.67, 7.59], [4.51, 7.83, 12.42], [1.38, 8.05, 7.74], [3.0, 10.98, 8.11], [0.28, 3.61, 11.28], [4.53, 5.63, 3.29], [10.81, 12.39, 1.17], [8.93, 9.48, 2.88], [0.09, 7.35, 11.53], [13.73, 4.15, 2.59]], "Te": [[2.51, 0.96, 10.45], [13.91, 0.22, 3.3], [9.23, 0.28, 8.93], [0.09, 11.92, 9.78], [4.3, 14.15, 5.97], [13.26, 10.06, 13.11], [3.11, 2.54, 3.43], [0.79, 10.08, 0.89], [9.17, 4.01, 11.35], [9.16, 10.7, 7.22], [10.68, 1.44, 13.33], [6.66, 2.84, 0.87], [1.86, 11.1, 4.39], [12.82, 2.62, 6.2], [9.5, 13.23, 4.49], [4.12, 8.02, 5.75], [12.03, 7.08, 1.23], [6.7, 2.52, 5.13], [12.61, 1.09, 10.14], [11.14, 6.28, 5.1], [5.23, 14.03, 13.13], [2.15, 4.24, 6.52], [12.12, 9.5, 8.68], [1.94, 6.33, 0.39], [3.19, 10.91, 11.6]]}}, "density": {"method": "The volume that VASP's r²SCAN+rVV10 gave after the learned potential's quench.", "known_error": "It was about 4% under the measured density in 32 chalcogenide glasses and films.", "g_per_cm3": 5.06}, "thermal_conductivity": {"method": "Calculated by the harmonic theory of Allen and Feldman, in r²SCAN+rVV10 without spin, by our plane-wave PAW DFT code. That relaxed the cell's atoms again at its volume, to 0.003 eV/Å, and found its force constants by perturbation theory, at 300 eV and Γ. They were interpolated to 4×4×4 wavevectors, with the long-ranged forces of the Born charges. A mode's diffusivity sums its couplings to the others by the heat flux, and we gave that sum's delta function a Gaussian's standard deviation of 0.37 meV, which is four spacings of the lower half of the modes. The modes have Bose–Einstein statistics, and the structure is frozen at every temperature. Anharmonicity, the long free paths of sound waves, any electrons' heat and a film's interfaces are left out.", "known_error": "It usually reads low, and it failed its check on changes. For about 35 chalcogenide glasses and films at room temperature, it gave a median of about 0.75 of the measured value, and 0.6 to 1.15 for eight in ten. Most bulk selenides read about 0.7, as did Ge₂Sb₂Te₅, the best-measured film, while one laboratory's films and two Te-rich glasses mostly read high. It followed the changes among bulk Ge–Ga–Se glasses, but among like tellurides it did worse than assuming none. Other temperatures are unchecked, and many such glasses soften or crystallise below 600 K.", "at_300_k_w_per_m_k": 0.167, "along_x_y_and_z_at_300_k_w_per_m_k": [0.166, 0.141, 0.193], "by_temperature_w_per_m_k": {"100 K": 0.151, "150 K": 0.16, "200 K": 0.164, "250 K": 0.166, "300 K": 0.167, "400 K": 0.168, "500 K": 0.169, "600 K": 0.169}}, "dielectric_response": {"method": "Perturbation theory in r²SCAN+rVV10 by our DFT code, on one shifted k-point, with the ions' part from the harmonic modes at Γ. One soft mode can dominate that part in a cell.", "known_error": "These weren't checked against measurements, and defect levels in a quenched cell's gap can inflate them. In 99 chalcogenide cells the electronic constant was a median 6% above that of a method in VASP, and the static one 9%. In this cell, the program warned that the k-points may be too few for this response.", "electronic_dielectric_constant": 14.1, "static_dielectric_constant": 21.5, "mean_born_charges_e": {"As": -0.25, "Ge": 1.91, "Se": -2.07, "Te": -1.27}}, "run_times": ["r²SCAN+rVV10 relaxation, perturbation theory with a field and Allen–Feldman sums in our DFT code (101 atoms): 1,313 s on 16 vCPUs (AMD EPYC)."]}